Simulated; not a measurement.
{"formula": "Co5Ni6Rh", "space_group": "Cmmm", "property": "magnetocrystalline anisotropy and orbital moments", "method": {"name": "r²SCAN with spin–orbit coupling, in the projected form, by second variation, summed by tetrahedra, without the spins' canting", "program": "dft", "known_error": "On 20 ferromagnetic metals in our tests, given their measured structures and orders, it had the measured easy direction for 16 and the anisotropy constant within a factor of two for 10, but another order can reverse its sign. r²SCAN has no unique form for spins that can tilt. On 60 random magnets with small cells, in the DFT code but with smearing, older PAW data and coarser k-meshes, the spin–orbit part in its multicollinear form, which we trust less, differed from the projected form's by a median of 21%, and had the other sign for 6."}, "notes": ["The anisotropy field is 2K/M, the magnetic hardness is √(K/μ₀M²), and the bound on the energy product is for a coercivity as large as that field.", "The anisotropy is for 0 K, and includes the dipolar energy. We haven't tested the orbital moments against measurements.", "An element's sites are numbered as they come in the structure.", "The remaining notes are on the crystal's structure and ground state.", "r²SCAN puts the magnetic metals Cr, Fe and Co too low in energy beside many of their compounds, so one that has been made can seem unstable, most of all where that element is among its competing phases.", "r²SCAN can give a metal moments that are too large, or that the real one lacks, and can choose the wrong order."], "caution": "The crystal's structure or ground state is in some doubt; see the notes after the results.", "values": {"anisotropy_constant_MJ_per_m3": 0.85, "anisotropy_energy_meV_per_magnetic_atom": 0.063, "easy_axis": "c", "hard_axis": "a", "direction_is_clear_of_the_k_point_error": true, "anisotropy_field_T": 1.6, "magnetic_hardness_parameter": 0.77, "bound_on_the_energy_product_kJ_per_m3": 355, "spin_magnetisation_T": 1.34, "orbital_moments_μB": {"spins along c": {"Co1": 0.086, "Co2": 0.083, "Co3": 0.082, "Ni1": 0.052, "Ni2": 0.051, "Rh": 0.07}, "spins along b": {"Co1": 0.075, "Co2": 0.078, "Co3": 0.074, "Ni1": 0.045, "Ni2": 0.042, "Rh": 0.06}}}, "structure": {"cell": {"a": 3.48, "b": 10.431, "c": 7.25}, "sites": [["Co", "2a", 0, 0, 0], ["Co", "4i", 0, 0.3339, 0], ["Co", "4j", 0, 0.3281, 0.5], ["Ni", "4l", 0, 0.5, 0.2438], ["Ni", "8n", 0, 0.168, 0.2457], ["Rh", "2d", 0, 0, 0.5]], "relaxed_in": "r²SCAN", "starting_structure": "a calculated one from the Alexandria database"}, "ground_state": {"method": "r²SCAN", "program": "dft", "energy_above_hull_meV_per_atom": 12, "magnetic_order": "ferromagnetic"}, "notes_on_the_results": {"notes": ["Spin–orbit coupling is added to the collinear state by second variation. In r²SCAN the spin moments within atomic spheres are Co1 2.03, Co2 2.04, Co3 2.09, Ni1 0.84, Ni2 0.83, Rh 0.90 μB. The magnetic atoms are taken to be those of Co1, Co2, Co3, Ni1 and Ni2.", "The easiest direction is c. Spins along b cost 0.063 meV per magnetic atom more, and along a, the hardest, 0.072. The barrier between the first two is K = 0.85 MJ/m³, to within about 0.04 from the k-points and how they are summed.", "In meV per magnetic atom, the energy along b less that along c is made of +0.074 from spin–orbit coupling in second variation with smearing, −0.005 from removing the smearing and −0.005 from the dipolar fields between the atoms (without a sample's shape). Half the change in each element's spin–orbit energy is Co +0.038, Ni +0.030, Rh +0.005. That splits what two elements cause together equally between them, and would add up to the first part if second order were exact.", "Orbital moments are means over a site's atoms, projected on orthogonalised (Löwdin) atomic orbitals, in second variation, and positive where parallel to the atom's spin.", "The dipolar part is summed over the spin density of the run without spin–orbit coupling. It leaves out each atom's field on itself, taking an atom to be all the points that lie nearest to it.", "In its projected form, r²SCAN sees the spin density only along the direction that is being tested, so a tilt of the spins away from that direction has no exchange field. Symmetry lets the spins cant when they lie along some of these directions. The projected form leaves out the energy of that canting, which can exceed the whole anisotropy, and reverse its sign.", "The finest k-mesh has 8,748 points. The directions' energies are summed on it by tetrahedra, which have no smearing but converge more slowly with the k-mesh. The density, the spin and orbital moments and the elements' shares have a Gaussian smearing of 0.1 eV. The PAW data and the cutoff, of 561 eV, are the defaults of the DFT code.", "The remaining notes are on the crystal's structure and ground state.", "The ground state leaves out spin–orbit coupling, which is strong on Rh, and can change or remove the moments, and with them the order and any gap."]}, "run_times": {"this_property": ["r²SCAN single point (12 atoms, 324 k-points, spin-polarised): 25 s on 8 vCPUs (Intel Xeon).", "NumPy and SciPy, dipolar sum over the spin density: 4 s on 8 vCPUs (Intel Xeon).", "r²SCAN single point with force-theorem magnetic anisotropy, continued from the converged state, 2 runs (12 atoms, 324 k-points, spin-polarised): 4.0 min (2,592-point k-mesh for the non-self-consistent bands) and 8.9 min (8,748-point k-mesh for the non-self-consistent bands) on 8 vCPUs (Intel Xeon).", "Together these used 1.8 vCPU-hours."]}}